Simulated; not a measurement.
{"formula": "Sc3Cr2Mn7", "space_group": "C2", "property": "magnetic ground state among collinear orders", "method": {"name": "r²SCAN", "program": "dft", "known_error": "On metals of V to Ni other than oxides and halides in our tests, it told rightly whether a magnet has a net moment or is an antiferromagnet in 82 of 96, made strong magnets' net moments 14% too large on average, and gave moments to 13 of 22 that have no magnetic order. Its competing phases and elements may have used any of our builds. Put on one zero, their energies agreed within 0.13 meV per atom in nine of ten, but about one magnetic run in fifty ended in another state."}, "notes": ["The moments are spins alone, and a site's is that within a sphere whose radius is about 0.4 of its atom's shortest bond.", "A label such as Sc1 counts that element's sites, in the structure's order.", "r²SCAN puts the magnetic metals Cr, Fe and Co too low in energy beside many of their compounds, so one that has been made can seem unstable, most of all where that element is among its competing phases.", "Plain r²SCAN's moments in the antiferromagnetic metals that we tested were about right where the measured ones are large, but 1 to 2 μB too high where those are about 2 μB or less. Plain r²SCAN also gives moments, small or large, to many metals that have no magnetic order.", "r²SCAN's large moments on Mn made several metals' volumes over 5% too large in our tests."], "caution": "Some of these results are doubtful; see the notes after them.", "values": {"magnetic_order": "antiferromagnetic", "kind_of_order_is_decided_in_this_method": true, "net_moment_μB_per_formula_unit": 0.0, "site_moments_μB": {"Sc1": [0.08, -0.08], "Sc2": [0.07, -0.07], "Cr": [3.04, -3.04], "Mn1": [3.52, -3.52], "Mn4": [3.48, -3.48], "Mn3": [3.55, -3.55], "Mn2": [3.5, -3.5]}, "list_of_orders": [{"order": "the ground state's order (spins opposed in 2/3 of the Mn–Mn pairs at 2.58 Å, 2/3 of the Cr–Mn pairs at 2.60 Å and none at 4.21 Å)", "energy_meV_per_magnetic_atom": -411}, {"order": "spins opposed in 5/6 of the Mn–Mn pairs at 2.58 Å, 5/6 of the Cr–Mn pairs at 2.60 Å and none at 4.21 Å", "energy_meV_per_magnetic_atom": -400}, {"order": "spins opposed in half of the Mn–Mn pairs at 2.58 Å, all of the Cr–Mn pairs at 2.60 Å and none at 4.21 Å", "energy_meV_per_magnetic_atom": -388}, {"order": "Cr opposed to Mn (spins opposed in none of the Mn–Mn pairs at 2.58 Å, all of the Cr–Mn pairs at 2.60 Å and all at 4.21 Å)", "energy_meV_per_magnetic_atom": -335}, {"order": "parallel spins on Cr and Mn with Sc opposed", "energy_meV_per_magnetic_atom": 0}]}, "structure": {"cell": {"a": 9.14, "b": 5.245, "c": 8.983, "beta": 109.54}, "sites": [["Sc", "2a", 0, 0, 0], ["Sc", "4c", 0.1439, 0.972, 0.4304], ["Cr", "4c", 0.166, 0.5234, 0.9976], ["Mn", "2b", 0, 0.4943, 0.5], ["Mn", "4c", 0.0791, 0.4559, 0.2431], ["Mn", "4c", 0.1599, 0.2069, 0.749], ["Mn", "4c", 0.1781, 0.7188, 0.7468]], "relaxed_in": "r²SCAN", "starting_structure": "a calculated one from the Alexandria database"}, "ground_state": {"method": "r²SCAN", "program": "dft", "energy_above_hull_meV_per_atom": 72}, "notes_on_the_results": {"notes": ["By their coarse meshes of k-points, the list's energies can be several meV off.", "The crystal's relaxation began in space group R-3m with 12 atoms in the primitive cell, and didn't keep that symmetry.", "Spins are opposed in all of the Cr–Mn3 pairs at 2.49 Å and in all of the Cr–Mn4 pairs at 2.51 Å.", "This is the lowest state found from 70 collinear starts. The list's distances and energies, per Cr or Mn atom, are from rougher runs with fewer k-points, on one structure from earlier in the search, far from the final one. With the two compared states relaxed and with the full k-points, this state lies 55 meV per Cr or Mn atom below the state that parallel spins led to. Some spins of a parallel start turned over by themselves, so there is no relaxed parallel state to compare with. The list leaves out further states, from −366 up.", "By our own fit to the orders' energies, the couplings compete. So a non-collinear order, which this search leaves out, may be lower."]}}